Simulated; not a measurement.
{"formula": "RbKAu4As2", "space_group": "I-4", "property": "electric field gradients and quadrupole couplings", "method": {"name": "r²SCAN+rVV10", "program": "dft", "known_error": "These runs use's own PAW data, which differ from the ground state's."}, "notes": ["The gradients are for atoms at rest. Vzz is the tensor's principal value of largest size. A coupling is the size of eQVzz/h, for the isotope's tabulated quadrupole moment Q (Stone, IAEA, INDC(NDS)-0833, 2021). A site's number counts its element's sites in the structure's order.", "Spin–orbit coupling is left out, which can move the gradients at and beside Au. In our tests it moved some heavy elements' by next to nothing, and Bi's in Bi₂Se₃ by over half.", "The remaining notes are on the crystal's structure and ground state.", "With spin–orbit coupling a gap in r²SCAN+rVV10 is usually too narrow, so it needn't be nearer the real one than the gap without."], "caution": "Some of these results are doubtful; see the notes after them.", "structure": {"cell": {"a": 5.667, "c": 15.786}, "sites": [["Rb", "2a", 0, 0, 0], ["K", "2c", 0, 0.5, 0.25], ["Au", "8g", 0.0311, 0.2492, 0.6255], ["As", "2b", 0, 0, 0.5], ["As", "2d", 0, 0.5, 0.75]], "relaxed_in": "r²SCAN+rVV10", "starting_structure": "a calculated one from the Open Quantum Materials Database"}, "values": {"sites": {"Rb": {"Vzz_1e21_V_per_m2": 3.69, "asymmetry": 0.0, "isotope": "87Rb", "quadrupole_coupling_size_MHz": 11.9, "highest_NQR_line_MHz": 5.96}, "K": {"Vzz_1e21_V_per_m2": 1.3, "asymmetry": 0.0, "isotope": "39K", "quadrupole_coupling_size_MHz": 1.9, "highest_NQR_line_MHz": 0.949}, "Au": {"Vzz_1e21_V_per_m2": -41.1, "asymmetry": 0.81, "Vzz_axis": "towards a neighbouring As", "isotope": "197Au", "quadrupole_coupling_size_MHz": 544, "highest_NQR_line_MHz": 300}, "As1": {"Vzz_1e21_V_per_m2": 5.1, "asymmetry": 0.0, "isotope": "75As", "quadrupole_coupling_size_MHz": 38.4, "highest_NQR_line_MHz": 19.2}, "As2": {"Vzz_1e21_V_per_m2": 3.96, "asymmetry": 0.0, "isotope": "75As", "quadrupole_coupling_size_MHz": 29.8, "highest_NQR_line_MHz": 14.9}}}, "ground_state": {"method": "r²SCAN+rVV10", "program": "dft", "energy_above_hull_meV_per_atom": 108, "magnetic_order": "none"}, "notes_on_the_results": {"notes": ["By Löwdin's projections in the DFT code, Au's d orbitals hold 9.72 electrons, and dxy + dx²−y² − (dxz + dyz)/2 − dz² is +0.19, with z along the axis of Vzz. These counts move charge from anions to cations, so they compare only between sites with like neighbours, and to about 0.03 electron. A positive imbalance makes Vzz more positive, but uneven p orbitals, which aren't counted, often outweigh it.", "The gradient at Au is less sure than the known error says. Those of linear gold(I) were 11 to 38% too small, and those of square-planar gold(III) up to 1.9 mm/s off, most of all where the measured one is near zero.", "Where the asymmetry is near 1, Vzz's sign and axis say little.", "The remaining notes are on the crystal's structure and ground state.", "At its size, the gap in r²SCAN+rVV10 is typically 20 to 40% too narrow, by our tests, and can be under half the real one."]}, "run_times": {"this_property": ["r²SCAN+rVV10 single point with electric field gradients (8 atoms, 147 k-points): 18 s on 4 vCPUs (Intel Xeon).", "r²SCAN+rVV10 single point (8 atoms, 147 k-points): 40 s on 4 vCPUs (Intel Xeon).", "Together these used 3.9 vCPU-minutes."]}}